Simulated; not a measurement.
{"material": "amorphous Sn₀.₆Nb₀.₄O₂.₂ on monolayer WS₂", "family": "amorphous insulators on monolayer channels", "design": {"channel": "WS2", "host": "Sn", "guest": "Nb", "share": 0.4, "nitrogen": 0}, "what": "one periodic stack of amorphous Sn₀.₆Nb₀.₄O₂.₂ and monolayer WS₂, with two interfaces", "formula": "Nb14Sn21W12H8O81S24", "method": "A stack is periodic, with one perfect trigonal prismatic sheet of 12 formula units between the two faces of a film of the insulator. The film was melted and quenched alone by the learned potential PET-MAD, with every mass set to 25 u, and four hydrogens on each face, which extra anions balance (two H₂O in an oxide). Restraints kept it within 21 Å, the anions apart, and each hydrogen on an anion near its face. That potential, with D3's dispersion, laid the sheet on the film and set the stack's height. Then r²SCAN+rVV10 relaxed its atoms for up to about eight steps at Γ, and r²SCAN at one other k-point lined up the sheet and the film's middle by the potentials at their atoms. The insulator's edges are medians over 6 cells of the glass alone, which PET-MAD quenched and r²SCAN relaxed. They are from PBE0 with 1/ε∞ of exact exchange, in one snapshot of PET-MAD's zero-point and 300 K vibrations. The sheet is cut from the 2H crystal, as r²SCAN+rVV10 relaxes that. Its edges are the free sheet's in HSE06, each moved as spin–orbit coupling moves r²SCAN's. The code is our DFT code, but for the crystal, the spin–orbit shifts and the glass's ε∞, which are VASP's.", "check_against_measurements": {"summary": "This method failed its check, against 20 barriers for holes by photoemission on MoS₂ and WS₂ of one or more layers. A change of insulator was 1.31 eV off (root mean square), where 0.5 was allowed and predicting no change gives 1.28. The values were 1.0 eV off, and the worst, one each of TiO₂ and ZnO, 2.5 eV. Three changes of channel on silica were 0.95 eV off, against 0.57. Six conduction edges by internal photoemission were from 0.4 eV too low to 1.4 eV too high. These figures are from before hydrogen was tethered to the anions in the melt. The channel's gap, which the barrier for electrons subtracts, is unchecked, as are the density, the permittivity and the bonds.", "properties": {}}, "caveats": ["The barriers rest on the dipoles of the film's faces, which the potential and the assumed amount of hydrogen set, and the standard errors leave that out. The potential feels no long-range field, and nothing keeps a film unpolarised. So a stack's barriers are for the film's middle, between faces whose own can differ by 2 eV. An insulator that is grown on a sheet may meet it quite differently, and its screening of the sheet's gap isn't included.", "A stack has a gap if r²SCAN gives it over 0.3 eV at its one k-point. The others are averaged in, and the mean is unsound if they are the majority.", "By our own rule, a cell is partly crystallised if its cations' strongest Bragg peak is over half a perfect crystal's. Glassy ones have 0.15 to 0.4 of it, and some lie between.", "The hybrid's gaps of these glasses can miss those of real films by about 2 eV either way. Silica's is 9.9 eV against a measured 8.9 (Afanas'ev and Stesmans, 2000).", "The quick quench leaves defects in some films, such as molecules of water, or silicon with under four anions."], "this_stack": {"electron_barrier_ev": 0.557, "hole_barrier_ev": 1.676, "r2scan_gap_at_one_k_point_ev": 0.065}, "mean_of_all_stacks": {"electron_barrier_ev": -0.591, "hole_barrier_ev": 2.825, "percent_with_a_gap": 87.5}, "partly_crystallised": false, "strongest_bragg_peak_of_the_cations": 0.234, "closest_pair_across_without_hydrogen": {"atoms": "S–O", "angstrom": 2.9}, "hydrogens_on_no_anion": 0, "oxygens_with_two_or_more_hydrogens": 2, "quench_ps": 15.0, "structure_from_learned_potential": {"lattice_angstrom": [[10.97, 0.0, 0.0], [-5.485, 9.5, 0.0], [0.0, 0.0, 25.324]], "sites_fractional": [["W", 0.1463, 0.676, 0.0509], ["S", 0.813, 0.3428, 0.99], ["S", 0.8108, 0.3412, 0.1125], ["W", 0.3116, 0.0089, 0.0499], ["S", 0.9792, 0.6754, 0.9895], ["S", 0.9809, 0.6768, 0.1129], ["W", 0.1468, 0.1764, 0.0516], ["S", 0.8124, 0.843, 0.9898], ["S", 0.8132, 0.8426, 0.1135], ["W", 0.3135, 0.5098, 0.0511], ["S", 0.9797, 0.1765, 0.991], ["S", 0.9802, 0.1774, 0.1134], ["W", 0.4799, 0.8418, 0.0504], ["S", 0.1454, 0.5081, 0.9901], ["S", 0.1467, 0.5106, 0.1127], ["W", 0.48, 0.3428, 0.0516], ["S", 0.145, 0.0099, 0.989], ["S", 0.1467, 0.0098, 0.1123], ["W", 0.6462, 0.6758, 0.0516], ["S", 0.314, 0.3427, 0.9901], ["S", 0.3135, 0.344, 0.1131], ["W", 0.8126, 0.0088, 0.052], ["S", 0.4799, 0.6751, 0.9891], ["S", 0.479, 0.6764, 0.113], ["W", 0.6449, 0.1747, 0.0511], ["S", 0.313, 0.8416, 0.9883], ["S", 0.314, 0.8444, 0.1108], ["W", 0.8128, 0.5098, 0.0517], ["S", 0.4799, 0.1768, 0.9891], ["S", 0.4767, 0.1732, 0.112], ["W", 0.9793, 0.8427, 0.0512], ["S", 0.6465, 0.5092, 0.9898], ["S", 0.6462, 0.509, 0.1134], ["W", 0.9796, 0.3432, 0.0519], ["S", 0.6477, 0.0094, 0.9895], ["S", 0.6446, 0.0089, 0.113], ["O", 0.4618, 0.5155, 0.8494], ["O", 0.6315, 0.8465, 0.5856], ["O", 0.636, 0.3206, 0.5362], ["Sn", 0.7992, 0.0181, 0.273], ["O", 0.9664, 0.1293, 0.5308], ["O", 0.2034, 0.2321, 0.6046], ["O", 0.4575, 0.1929, 0.7741], ["Nb", 0.0001, 0.9948, 0.5056], ["O", 0.7317, 0.2108, 0.3654], ["O", 0.2191, 0.1777, 0.7145], ["O", 0.6817, 0.1201, 0.6344], ["Sn", 0.7829, 0.3404, 0.243], ["O", 0.4329, 0.9629, 0.5984], ["O", 0.6015, 0.3759, 0.3926], ["O", 0.074, 0.7182, 0.2768], ["O", 0.3605, 0.6438, 0.7651], ["Nb", 0.2685, 0.5425, 0.4821], ["Sn", 0.8861, 0.8712, 0.6213], ["O", 0.923, 0.6197, 0.3755], ["Sn", 0.8286, 0.1525, 0.6983], ["O", 0.917, 0.8272, 0.6961], ["O", 0.5719, 0.6112, 0.3683], ["O", 0.19, 0.1011, 0.4948], ["O", 0.6917, 0.3778, 0.6377], ["Sn", 0.5559, 0.1863, 0.6018], ["O", 0.4454, 0.1861, 0.6688], ["O", 0.6732, 0.7306, 0.7758], ["O", 0.7461, 0.1468, 0.2434], ["O", 0.0966, 0.5987, 0.7264], ["O", 0.5447, 0.5214, 0.2413], ["Sn", 0.622, 0.3153, 0.7176], ["O", 0.6329, 0.8303, 0.2592], ["Nb", 0.0268, 0.1119, 0.383], ["Nb", 0.2305, 0.9132, 0.5884], ["O", 0.0651, 0.2259, 0.3227], ["Sn", 0.1088, 0.5485, 0.2634], ["O", 0.795, 0.394, 0.4427], ["O", 0.1782, 0.4268, 0.2325], ["O", 0.9304, 0.1726, 0.424], ["O", 0.4243, 0.6737, 0.5205], ["Sn", 0.2916, 0.5221, 0.8301], ["O", 0.2303, 0.1921, 0.3959], ["O", 0.6929, 0.4055, 0.3005], ["Nb", 0.6035, 0.2696, 0.4612], ["O", 0.2292, 0.3838, 0.5213], ["O", 0.1429, 0.5742, 0.6183], ["O", 0.8287, 0.5667, 0.7311], ["Nb", 0.2994, 0.0711, 0.3672], ["O", 0.7354, 0.2372, 0.7413], ["Nb", 0.9965, 0.7699, 0.33], ["O", 0.2713, 0.6416, 0.3177], ["O", 0.9375, 0.348, 0.5673], ["Sn", 0.0251, 0.2425, 0.6], ["O", 0.3146, 0.4711, 0.4205], ["Sn", 0.3276, 0.2735, 0.5351], ["O", 0.6791, 0.8816, 0.461], ["Sn", 0.6295, 0.6682, 0.2936], ["O", 0.1402, 0.3858, 0.7812], ["O", 0.39, 0.3627, 0.3255], ["O", 0.4704, 0.4023, 0.5925], ["O", 0.8359, 0.7498, 0.2979], ["Nb", 0.254, 0.5873, 0.7029], ["O", 0.8181, 0.9935, 0.3498], ["O", 0.3076, 0.4658, 0.6738], ["Sn", 0.7084, 0.649, 0.7146], ["O", 0.0704, 0.9495, 0.5792], ["O", 0.9689, 0.0649, 0.2307], ["Nb", 0.0275, 0.5436, 0.5646], ["O", 0.2631, 0.6524, 0.8752], ["O", 0.8866, 0.1025, 0.8702], ["O", 0.8913, 0.6008, 0.5737], ["Sn", 0.5506, 0.9076, 0.6412], ["Sn", 0.0368, 0.2023, 0.8171], ["O", 0.8349, 0.8386, 0.5429], ["Sn", 0.6838, 0.5111, 0.5811], ["O", 0.2836, 0.7159, 0.2148], ["O", 0.1705, 0.3431, 0.8813], ["Nb", 0.7948, 0.4015, 0.3658], ["O", 0.0842, 0.9749, 0.3395], ["O", 0.1699, 0.1251, 0.8227], ["O", 0.4549, 0.3421, 0.4695], ["O", 0.0062, 0.3105, 0.671], ["O", 0.2966, 0.215, 0.2264], ["Sn", 0.3584, 0.3203, 0.6622], ["O", 0.1554, 0.8327, 0.6521], ["O", 0.6325, 0.1167, 0.4669], ["Sn", 0.7116, 0.0431, 0.4103], ["Nb", 0.3452, 0.7831, 0.3683], ["O", 0.534, 0.9155, 0.3656], ["O", 0.6028, 0.2927, 0.2073], ["Nb", 0.6283, 0.7658, 0.5201], ["O", 0.1718, 0.7727, 0.5427], ["O", 0.9549, 0.4827, 0.2077], ["O", 0.41, 0.1359, 0.3093], ["O", 0.8944, 0.052, 0.6373], ["O", 0.3165, 0.7112, 0.4325], ["O", 0.3778, 0.7544, 0.6712], ["O", 0.2477, 0.9363, 0.2134], ["O", 0.2256, 0.8638, 0.3656], ["O", 0.1005, 0.5357, 0.4939], ["O", 0.8852, 0.0842, 0.7645], ["O", 0.5393, 0.4449, 0.7131], ["Nb", 0.4476, 0.4251, 0.393], ["O", 0.9646, 0.9467, 0.4337], ["Sn", 0.488, 0.322, 0.2621], ["O", 0.6341, 0.5984, 0.5186], ["Sn", 0.0321, 0.7326, 0.7166], ["O", 0.3677, 0.1223, 0.5632], ["Sn", 0.6661, 0.9104, 0.7899], ["Nb", 0.2637, 0.0935, 0.7675], ["O", 0.9378, 0.423, 0.3115], ["O", 0.1701, 0.8961, 0.7608], ["O", 0.6653, 0.9409, 0.7065], ["O", 0.7097, 0.671, 0.634], ["Sn", 0.143, 0.2409, 0.2512], ["O", 0.4241, 0.1133, 0.4207], ["H", 0.1629, 0.8798, 0.2336], ["H", 0.372, 0.7263, 0.227], ["H", 0.275, 0.0348, 0.2198], ["H", 0.2915, 0.8104, 0.2168], ["H", 0.5383, 0.5782, 0.8261], ["H", 0.2322, 0.3096, 0.893], ["H", 0.9223, 0.1335, 0.9053], ["H", 0.2061, 0.5993, 0.9047]]}, "structure_after_r2scan": {"lattice_angstrom": [[10.97, 0.0, 0.0], [-5.485, 9.5, 0.0], [0.0, 0.0, 25.324]], "sites_fractional": [["W", 0.1133, 0.6712, 0.0489], ["S", 0.7805, 0.3381, 0.9876], ["S", 0.7806, 0.3365, 0.1108], ["W", 0.2805, 0.0042, 0.0484], ["S", 0.9462, 0.6709, 0.9876], ["S", 0.9485, 0.6718, 0.1115], ["W", 0.1132, 0.1713, 0.0495], ["S", 0.7804, 0.8372, 0.988], ["S", 0.7809, 0.8374, 0.1117], ["W", 0.281, 0.5043, 0.0492], ["S", 0.9468, 0.1711, 0.9881], ["S", 0.9473, 0.1721, 0.1115], ["W", 0.4488, 0.8384, 0.0485], ["S", 0.1142, 0.5046, 0.9874], ["S", 0.1148, 0.5054, 0.1108], ["W", 0.4494, 0.3384, 0.0501], ["S", 0.1132, 0.0051, 0.9871], ["S", 0.1152, 0.0056, 0.1108], ["W", 0.613, 0.6706, 0.0497], ["S", 0.2828, 0.3376, 0.9885], ["S", 0.2808, 0.3384, 0.1114], ["W", 0.7807, 0.0036, 0.0498], ["S", 0.448, 0.6707, 0.9872], ["S", 0.4468, 0.6714, 0.1112], ["W", 0.6127, 0.1709, 0.0494], ["S", 0.2807, 0.8375, 0.9865], ["S", 0.2817, 0.8388, 0.1089], ["W", 0.7808, 0.5038, 0.05], ["S", 0.4479, 0.1724, 0.9872], ["S", 0.4462, 0.1695, 0.1112], ["W", 0.9486, 0.839, 0.0495], ["S", 0.6147, 0.5045, 0.988], ["S", 0.6148, 0.5046, 0.1121], ["W", 0.9487, 0.3394, 0.0493], ["S", 0.6156, 0.0054, 0.9874], ["S", 0.6133, 0.0041, 0.1113], ["O", 0.4448, 0.5225, 0.8589], ["O", 0.644, 0.8442, 0.5866], ["O", 0.6538, 0.3257, 0.5372], ["Sn", 0.8027, 0.0176, 0.2739], ["O", 0.9745, 0.1297, 0.5312], ["O", 0.2207, 0.2264, 0.609], ["O", 0.48, 0.1959, 0.7762], ["Nb", 0.0105, 0.9972, 0.5044], ["O", 0.7419, 0.2124, 0.3676], ["O", 0.2438, 0.1879, 0.7198], ["O", 0.6994, 0.1246, 0.6335], ["Sn", 0.7875, 0.34, 0.2434], ["O", 0.4497, 0.9689, 0.5988], ["O", 0.6203, 0.3901, 0.3961], ["O", 0.0732, 0.7199, 0.2789], ["O", 0.3711, 0.6434, 0.7647], ["Nb", 0.2766, 0.5407, 0.4845], ["Sn", 0.9016, 0.8754, 0.6208], ["O", 0.9404, 0.6174, 0.378], ["Sn", 0.8528, 0.1627, 0.6927], ["O", 0.9354, 0.8333, 0.6955], ["O", 0.555, 0.5988, 0.3699], ["O", 0.2002, 0.1103, 0.4966], ["O", 0.7084, 0.3805, 0.6393], ["Sn", 0.5716, 0.1909, 0.6013], ["O", 0.4615, 0.1873, 0.6693], ["O", 0.7023, 0.7387, 0.7782], ["O", 0.7476, 0.1451, 0.2447], ["O", 0.1146, 0.6034, 0.7265], ["O", 0.5441, 0.5168, 0.246], ["Sn", 0.6365, 0.312, 0.7179], ["O", 0.6391, 0.8276, 0.2622], ["Nb", 0.0384, 0.1114, 0.3831], ["Nb", 0.2457, 0.9191, 0.5886], ["O", 0.08, 0.2305, 0.3238], ["Sn", 0.1115, 0.5529, 0.2625], ["O", 0.8073, 0.3928, 0.4443], ["O", 0.1799, 0.4301, 0.232], ["O", 0.9392, 0.1648, 0.4267], ["O", 0.4389, 0.6748, 0.5186], ["Sn", 0.2817, 0.5278, 0.8287], ["O", 0.2372, 0.1911, 0.3993], ["O", 0.695, 0.3976, 0.3022], ["Nb", 0.6165, 0.2724, 0.4614], ["O", 0.2333, 0.3866, 0.5321], ["O", 0.1664, 0.5789, 0.6203], ["O", 0.8547, 0.5785, 0.7349], ["Nb", 0.3127, 0.0805, 0.3621], ["O", 0.7563, 0.2375, 0.7396], ["Nb", 0.0054, 0.7729, 0.3343], ["O", 0.2783, 0.6504, 0.3157], ["O", 0.9513, 0.3552, 0.5711], ["Sn", 0.0533, 0.2542, 0.5962], ["O", 0.3115, 0.4534, 0.4265], ["Sn", 0.3397, 0.277, 0.5383], ["O", 0.6944, 0.8822, 0.4613], ["Sn", 0.6313, 0.6646, 0.2974], ["O", 0.146, 0.3814, 0.7788], ["O", 0.3977, 0.3355, 0.3299], ["O", 0.4874, 0.4039, 0.5946], ["O", 0.8361, 0.7439, 0.3074], ["Nb", 0.2704, 0.5929, 0.6996], ["O", 0.8258, 0.9959, 0.3505], ["O", 0.3335, 0.4749, 0.674], ["Sn", 0.7302, 0.6518, 0.7151], ["O", 0.0836, 0.9511, 0.5778], ["O", 0.9718, 0.0679, 0.2306], ["Nb", 0.0447, 0.5503, 0.5682], ["O", 0.231, 0.6484, 0.8693], ["O", 0.8828, 0.0727, 0.8598], ["O", 0.9088, 0.6083, 0.5783], ["Sn", 0.5676, 0.9131, 0.6402], ["Sn", 0.055, 0.2019, 0.8166], ["O", 0.8485, 0.8403, 0.543], ["Sn", 0.7001, 0.5141, 0.5821], ["O", 0.2797, 0.7209, 0.2132], ["O", 0.1495, 0.342, 0.8809], ["Nb", 0.805, 0.4047, 0.3667], ["O", 0.0962, 0.9826, 0.3368], ["O", 0.1894, 0.1307, 0.8269], ["O", 0.4653, 0.3433, 0.4724], ["O", 0.0348, 0.3185, 0.669], ["O", 0.3004, 0.2192, 0.2259], ["Sn", 0.3768, 0.3244, 0.6646], ["O", 0.1745, 0.84, 0.6531], ["O", 0.637, 0.1142, 0.4677], ["Sn", 0.7217, 0.044, 0.4115], ["Nb", 0.35, 0.784, 0.369], ["O", 0.5401, 0.9122, 0.3696], ["O", 0.6101, 0.2961, 0.2058], ["Nb", 0.6428, 0.7663, 0.5202], ["O", 0.1891, 0.775, 0.5448], ["O", 0.956, 0.4861, 0.2073], ["O", 0.4164, 0.121, 0.302], ["O", 0.9141, 0.0587, 0.6359], ["O", 0.3103, 0.6942, 0.4305], ["O", 0.3982, 0.765, 0.6728], ["O", 0.2307, 0.9348, 0.21], ["O", 0.2352, 0.8717, 0.3676], ["O", 0.1093, 0.5343, 0.4972], ["O", 0.9128, 0.0886, 0.7592], ["O", 0.5618, 0.4491, 0.7157], ["Nb", 0.4476, 0.4116, 0.397], ["O", 0.9821, 0.9431, 0.4325], ["Sn", 0.4928, 0.3162, 0.2615], ["O", 0.6502, 0.5998, 0.5196], ["Sn", 0.0543, 0.7415, 0.7175], ["O", 0.3846, 0.126, 0.5623], ["Sn", 0.7175, 0.9264, 0.7843], ["Nb", 0.2852, 0.0993, 0.7715], ["O", 0.9438, 0.4225, 0.3105], ["O", 0.1878, 0.9032, 0.7628], ["O", 0.6867, 0.9467, 0.7055], ["O", 0.7249, 0.6737, 0.6354], ["Sn", 0.1463, 0.2445, 0.2506], ["O", 0.4414, 0.1288, 0.415], ["H", 0.1465, 0.8813, 0.2309], ["H", 0.369, 0.7366, 0.227], ["H", 0.2639, 0.034, 0.2178], ["H", 0.2809, 0.8125, 0.2152], ["H", 0.5253, 0.5721, 0.8357], ["H", 0.2133, 0.3185, 0.8987], ["H", 0.8856, 0.0995, 0.8965], ["H", 0.1589, 0.5906, 0.8944]]}, "definitions": "The barrier for holes is the channel's valence edge less the insulator's, and that for electrons is the insulator's conduction edge less the channel's. By our own rule, the glass's valence edge passes over one filled level for every 20 anions, which in oxides usually puts it 0.2 to 0.7 eV under the highest, and with nitrogen can put it further. Its conduction edge passes over up to as many empty levels that are spread over fewer than ten atoms.", "run_times": ["r²SCAN and HSE06 on the channel in our DFT code, 2 runs (3 to 12 atoms): 22 to 28 s each on 16 vCPUs (AMD EPYC, Intel Xeon).", "melt, quench and vibrations of the glass with PET-MAD, 6 runs (112 atoms): 1,135 to 2,497 s each on 4 vCPUs (AMD EPYC, Intel Xeon).", "r²SCAN relaxation of the glass in our DFT code, 6 runs (112 atoms): 429 to 969 s each on 16 vCPUs (AMD EPYC, Intel Xeon).", "levels of the glass in our DFT code, once with HSE06 and twice with dielectric-dependent PBE0, 6 runs (112 atoms): 413 to 642 s each on 16 vCPUs (AMD EPYC).", "melt and quench of the film with PET-MAD, 16 runs (124 atoms): 778 to 4,489 s each on 4 vCPUs (AMD EPYC, Intel Xeon).", "relaxation of the sheet on the film with PET-MAD and D3, 16 runs (160 atoms): 489 to 1,109 s each on 4 vCPUs (AMD EPYC).", "r²SCAN+rVV10 relaxation of the stack in our DFT code, 16 runs (160 atoms): 60 to 154 s each on 16 vCPUs (AMD EPYC, Intel Xeon)."]}